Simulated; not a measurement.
{"formula": "MoFe2Pt", "space_group": "I-4m2", "property": "optical response and colour of a metal", "method": {"name": "r²SCAN", "program": "dft", "known_error": "In our tests on 21 metals, its reflectance near 633 nm missed the measured one by 4 percentage points in the median, but by 19 to 28 in copper, TiN and AuAl₂, and in an earlier test by 38 in VN."}, "notes": ["The spectrum is that of independent particles, without local fields or spin–orbit coupling. The free electrons' damping isn't calculated, but taken as 0.1 eV. The transitions between bands are smeared by 0.1 eV, and their lifetimes, which would smooth peaks and dips, are left out.", "A reflectance is a flat surface's at normal incidence, and the colour is that of its mirror reflection in daylight. They and ε are means over polarisations. The film is free-standing and has that mean ε, and the sunlight is AM1.5G. The sphere is far smaller than the wavelength, and a value for a range is a mean over photon energy. The dip is the lowest clear local minimum from 390 to 750 nm, and its place is only rough.", "These are the figures of the magnetic order that is given, and can change much with that order. The plasma energy and colour can be far off if the moments are false.", "The lowest plasmon is taken as the first energy at which ε₁ rises through zero with an ε₂ under 2, or under 5 if that zero is sharp. The strongest peak of energy loss can lie far higher. Over 8 eV ε₁ often grazes zero, so the plasmon can be many eV wide, and another zero could have counted. Its energy hasn't been tested against measurement.", "The remaining notes are on the crystal's structure and ground state.", "r²SCAN puts the magnetic metals Cr, Fe and Co too low in energy beside many of their compounds, so one that has been made can seem unstable, most of all where that element is among its competing phases.", "r²SCAN can give a metal moments that are too large, or that the real one lacks, and can choose the wrong order."], "structure": {"cell": {"a": 3.734, "c": 7.794}, "sites": [["Mo", "2a", 0, 0, 0], ["Fe", "2b", 0, 0, 0.5], ["Fe", "2c", 0, 0.5, 0.25], ["Pt", "2d", 0, 0.5, 0.75]], "relaxed_in": "r²SCAN", "starting_structure": "a calculated one from the Alexandria database"}, "values": {"unscreened_plasma_energy_of_free_electrons_eV": 3.77, "least_unscreened_plasma_energy_over_polarisations_eV": 3.18, "polarisation_of_plasmon_and_onset": "across c", "lowest_plasmon_eV": 12.48, "interband_onset_eV": null, "reflectance_percent": {"450 nm": 60, "550 nm": 57, "633 nm": 57, "650 nm": 57}, "permittivity_at_633_nm": {"ε1": 10, "ε2": 32}, "dip_in_reflectance": {"wavelength_nm": 670, "reflectance_percent": 56}, "interband_ε2": {"0.5 eV": 71, "0.75 eV": 51, "1 eV": 43, "1.25 eV": 37, "1.5 eV": 33, "2 eV": 32, "3 eV": 31, "5 eV": 7.3}, "colour_CIELAB": {"L*": 81, "a*": 1, "b*": -2, "C*": 3}, "sunlight_absorbed_by_an_opaque_piece_percent": 39, "daylight_through_a_10_nm_film_percent": 13, "width_of_hyperbolic_range_eV": 0.0, "absorption_of_a_small_sphere_in_water_um2_per_um3": {"400 to 700 nm": 7.8, "700 to 1350 nm": 3.7}, "mean_interband_ε2_from_800_to_2500_nm": 45}, "ground_state": {"method": "r²SCAN", "program": "dft", "energy_above_hull_meV_per_atom": 154, "magnetic_order": "ferrimagnetic"}, "notes_on_the_results": {"notes": ["The free electrons' plasma energy is 3.77 eV (4.0 across c and 3.2 along c). The plasmon is given for light polarised across c, where the crystal conducts best. That polarisation's ε₁ first rises through zero at 0.80 eV, but with an ε₂ of 52 that is too damped to count as a plasmon. The lowest zero that is sharp, or has little loss, is the plasmon at 12.48 eV.", "For light polarised across c, the ε₂ of the transitions between bands is already over 1 at 0.3 eV, the lowest energy that is looked at, so no onset is given. A clear window, in which it stays under 1 just above the plasmon, is looked for only where the plasmon lies under 5 eV.", "The absorption of a small sphere of it in water has no strong, clear peak between 0.5 and 5 eV, but rises to 66 μm² per μm³ by 5 eV. The sphere's plasmon needs ε₁ near −3.5 and a small ε₂.", "From 2.60 eV to 3.02 eV, ε₁ is negative for one polarisation and positive for another, and that is the widest of several such stretches. But to count as hyperbolic it has to be larger in size than ε₂ in both, and no such range is 0.05 eV wide. Within that stretch it comes nearest at 2.94 eV, where ε is −2.4 + 30i across c and 2.7 + 33i along c."]}, "run_times": {"this_property": ["r²SCAN single point with independent-particle optics (4 atoms, 4,000 k-points, 73 bands, k·p interpolation between the k-points, spin-polarised): 5.2 min on 4 vCPUs (Intel Xeon)."]}}